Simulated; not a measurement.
{"formula": "K2NpCl6", "space_group": "C2/m", "property": "Mössbauer parameters", "of": {"nucleus": "237Np"}, "method": {"name": "r²SCAN", "program": "dft", "known_error": "In our tests its isomer shifts missed 6 measured ones by 6 mm/s on average, of a range of 92."}, "notes": ["The parameters are for atoms at rest. They are calculated with harder PAW data than usual. Velocities are for the γ ray of 59.54 keV. They are calculated without the U, on the structure and in the magnetic order that r²SCAN+U gave. The coupling is eQVzz, for the ground level's tabulated quadrupole moment Q of +3886 mb (Stone, IAEA, INDC(NDS)-0833, 2021).", "The isomer shift is against NpAl₂, from the density at the nucleus by a straight line that is fitted to the measured shifts of 6 sites. So few sites, of which only one is in a metal, make the known error itself unsure. The one of Np(VI) was missed by 16 mm/s when it was left out of the fit. We haven't compared this nucleus's calculated couplings with measured ones.", "Spin–orbit coupling is left out, which can move the gradients at and beside Np. In our tests it moved some heavy elements' by next to nothing, and Bi's in Bi₂Se₃ by over half.", "The gradients are those of the magnetic state, whose order, uneven filling of the orbitals or slight distortion can give a site a gradient or an asymmetry that the structure's symmetry forbids.", "The remaining notes are on the crystal's structure and ground state.", "The ground state's moments on neptunium are the spins alone, without the orbital moments that spin–orbit coupling brings. The real moments on neptunium, and their order, may be quite different, or they may vanish.", "With spin–orbit coupling a gap in r²SCAN+U is usually too narrow, so it needn't be nearer the real one than the gap without.", "r²SCAN+U can choose the wrong magnetic order, or give one to a crystal that really has none."], "caution": "The crystal's structure or ground state is in some doubt; see the notes after the results.", "values": {"sites": {"Np": {"isomer_shift_mm_per_s": -6, "quadrupole_coupling_mm_per_s": null}}}, "structure": {"cell": {"a": 12.748, "b": 7.268, "c": 7.477, "beta": 125.4}, "sites": [["K", "4i", 0.2425, 0, 0.7245], ["Np", "2a", 0, 0, 0], ["Cl", "4i", 0.2417, 0, 0.1436], ["Cl", "8j", 0.0513, 0.25, 0.2913]], "relaxed_in": "r²SCAN+U (U = 1 eV on Np)", "starting_structure": "a guess, made by putting other elements into another crystal's structure, and relaxing or resizing it with learned potentials"}, "ground_state": {"method": "r²SCAN+U", "program": "dft", "energy_above_hull_meV_per_atom": 14, "magnetic_order": "ferromagnetic", "kind_of_order_is_decided_in_this_method": false}, "notes_on_the_results": {"notes": ["At Np the calculation gives a quadrupole coupling eQVzz of −9.41 mm/s, from Vzz = −4.81 at 48° to its shortest bond (to Cl) and η = 0.91, with Vzz in 10²¹ V/m².", "No quadrupole coupling is given as a value, since the f shell may be partly filled, and this calculation can't be relied on for which of its orbitals are filled.", "No hyperfine field is given, since at Np it usually comes mostly from the 5f electrons' orbital moment, which needs spin–orbit coupling.", "The remaining notes are on the crystal's structure and ground state.", "The crystal lies 14 meV per atom above another structure of this formula, one from Alexandria in space group P2_1/c.", "The magnetic order is undecided, since the lowest states are too close to rank with confidence. The spins lie 7.3 Å or more apart and hardly couple, so they would be paramagnetic at all but the lowest temperatures.", "The gap depends on the order: in r²SCAN+U and on the same k-points, another state, with opposed spins and no net moment, has a gap that is 0.09 eV wider.", "The electrons with a U may settle in several states, and this is the lowest that a search found in this cell."]}, "run_times": {"this_property": ["r²SCAN single point (9 atoms, 36 k-points, spin-polarised): 48 s on 4 vCPUs (Intel Xeon).", "r²SCAN single point (9 atoms, 5×5×5 k-mesh, spin-polarised): 14 s on 16 vCPUs (AMD EPYC).", "r²SCAN single point with electric field gradients (9 atoms, 5×5×5 k-mesh, spin-polarised, 800 eV cutoff): 52 s on 16 vCPUs (Intel Xeon).", "Together these used 21 vCPU-minutes."]}}